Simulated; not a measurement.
{"formula": "Cs3Sb2I9", "space_group": "P-3m1", "property": "relaxed structure and ground state", "method": {"name": "PBE+D3", "program": "dft", "in_general": "The crystal is relaxed with density functional theory in a plane-wave PAW code, using PBE+D3, with spin. That is PBE, a GGA functional, with the D3(BJ) correction for dispersion forces. DFT starts from a learned potential's guess (PET-MAD or PET-OMat) where that lies near the starting structure, and from the starting structure too where the guess goes far. A few collinear magnetic orders are tried wherever a moment survives, and the relaxation keeps the starting symmetry unless such an order lowers it. All this is at 0 K, for perfectly ordered crystals, without zero-point energy, spin–orbit coupling or a Hubbard U.", "caveats": ["Spin–orbit coupling, which is left out, may narrow this gap. In our tests on 207 iodides, pooled over methods from PBE and r²SCAN to hybrids and G₀W₀, it took 0.2 eV off the gap in the median, and up to 0.5."]}, "structure": {"cell": {"a": 8.397, "c": 10.379}, "sites": [["Cs", "1a", 0, 0, 0], ["Cs", "2d", "1/3", "2/3", 0.3294], ["Sb", "2d", "1/3", "2/3", 0.8106], ["I", "3e", 0.5, 0, 0], ["I", "6i", 0.1649, 0.8351, 0.6607]], "relaxed_in": "PBE+D3", "starting_structure": "a measured one from the Crystallography Open Database", "before_relaxation": {"space_group": "P-3m1", "cell": {"a": 8.435, "c": 10.39}, "sites": [["Cs", "1a", 0, 0, 0], ["Cs", "2d", "1/3", "2/3", 0.3257], ["Sb", "2d", "1/3", "2/3", 0.8096], ["I", "3e", 0.5, 0, 0], ["I", "6i", 0.1677, 0.8323, 0.6608]]}}, "values": {"volume_Å3_per_atom": 45.27, "density_g_per_cm3": 4.67, "formation_energy_eV_per_atom": -0.912, "band_gap_eV": 1.37, "least_direct_gap_eV": 1.41, "magnetic_order": "none"}, "measured": ["Measured at an unlisted temperature: a = 8.435 Å and c = 10.390 Å (Zhurnal Strukturnoi Khimii 40, 705, 1999; COD 1520793). The relaxed volume is 1.0% smaller. In the measured cell, the relaxed fractional coordinates put every atom within 0.05 Å of its measured place."], "notes_on_the_results": {"notes": ["Relaxed Cs₃Sb₂I₉: space group P-3m1, 14 atoms in the primitive cell, 45.27 Å³ per atom, 4.67 g/cm³", "Neighbours: Cs1 has 12 I (6 at 4.20 and 6 at 4.26 Å) [CsI₁₂ cuboctahedron]. Cs2 has 12 I (3 at 4.19, 6 at 4.20 and 3 at 4.22 Å) [CsI₁₂ cuboctahedron]. Sb has 6 I (3 at 2.90 and 3 at 3.12 Å) [SbI₆ octahedron, angles 85 to 94°]. I1 has 2 Sb at 3.12 Å (180° apart) and 4 Cs (2 at 4.19 and 2 at 4.20 Å). I2 has 1 Sb at 2.90 Å and 4 Cs (2 at 4.20, 1 at 4.22 and 1 at 4.26 Å).", "Formation energy: −0.912 eV per atom, from bcc Cs (space group Im-3m), rhombohedral Sb (space group R-3m) and solid I₂ (space group Cmce).", "Magnetism: no moments survive from a start with parallel spins.", "Band gap (PBE+D3): 1.37 eV, indirect, from a point near k = (0.14, 0.1, 0.01) to Γ. At their nearest, the two edges' k-points lie 0.18 Å⁻¹ apart. The least direct gap is 1.41 eV, at Γ. Spin–orbit coupling, which is left out, may narrow this gap. In our tests on 207 iodides, pooled over methods from PBE and r²SCAN to hybrids and G₀W₀, it took 0.2 eV off the gap in the median, and up to 0.5. Here k is in the reciprocal axes of the conventional cell."]}, "run_times": {"this_calculation": ["PBE+D3 single point (14 atoms, 18 k-points, spin-polarised): 14 s on 4 vCPUs (AMD EPYC).", "PBE+D3 relaxation (14 atoms, 18 k-points, 7 steps): 22 s on 4 vCPUs (AMD EPYC).", "PBE+D3 relaxation (14 atoms, 100 k-points, 5 steps): 15 s on 16 vCPUs (AMD EPYC).", "PBE+D3 single point with band energies, 3 runs (14 atoms, 18 k-points): from 15 s (bands at 21 k-points) to 92 s (bands at 23 k-points) on 4 vCPUs, summing to 2.1 min.", "s-dftd3, D3 dispersion energies at several volumes (14 atoms): 1 s on 4 vCPUs (AMD EPYC).", "Together these used 15 vCPU-minutes."]}}